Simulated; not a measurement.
{"formula": "BaCaZn", "space_group": "P4/nmm", "property": "plasma frequency and Fermi velocity", "method": {"name": "r²SCAN+rVV10", "program": "The DFT code and BoltzTraP2 26.3.1", "known_error": "In our tests on 28 metals, its plasma frequencies missed the measured ones by 13% in the median and were mostly too high, most of all in the magnets Fe and FeSn, at 1.7 and 2.6 times the measured."}, "notes": ["BoltzTraP2 interpolated the bands from 110 irreducible k-points. The sums over the Fermi surface are at 300 K, without spin–orbit coupling. The plasma frequency is Drude's, unscreened. All electrons are taken to have one mean free path λ, which isn't calculated. Correlations that make electrons heavier are left out.", "These are the figures of the magnetic order that is given, and can change much with that order."], "caution": "The crystal's structure or ground state is in some doubt; see the notes after the results.", "structure": {"origin_choice": 2, "cell": {"a": 3.892, "c": 14.005}, "sites": [["Ba", "2c", 0.25, 0.25, 0.1379], ["Ca", "2c", 0.25, 0.25, 0.3995], ["Zn", "2c", 0.25, 0.25, 0.7112]], "relaxed_in": "r²SCAN+rVV10", "starting_structure": "a calculated one from the Open Quantum Materials Database"}, "values": {"plasma_frequency_eV": 3.32, "rms_fermi_velocity_1e5_m_per_s": 4.11, "resistivity_times_mean_free_path_1e-16_ohm_m2": 19.5, "lowest_plasma_frequency_eV": 2.68, "highest_plasma_frequency_eV": 3.6, "resistivity_times_mean_free_path_along_best_axis_1e-16_ohm_m2": 16.2, "resistivity_times_mean_free_path_along_worst_axis_1e-16_ohm_m2": 32.9, "spin_polarisation_of_current_percent": -6}, "ground_state": {"method": "r²SCAN+rVV10", "program": "dft", "energy_above_hull_meV_per_atom": 24, "magnetic_order": "ferromagnetic", "kind_of_order_is_decided_in_this_method": false}, "notes_on_the_results": {"notes": ["The plasma frequency is 3.60 eV in the ab plane and 2.68 along c, with a root mean square of 3.32.", "The resistivity times λ is 16.2 × 10⁻¹⁶ Ω m² in the ab plane and 32.9 along c, with a harmonic mean of 19.5.", "The mean plasma frequency is 2.28 eV for the majority spin and 2.41 eV for the minority spin, which add in squares. In these sums the two spins have 0.41 and 0.47 states per eV and atom, with root-mean-square velocities of 4.15 and 4.08 × 10⁵ m/s. With one relaxation time, the current's spin polarisation is 6%, in favour of the minority spin.", "The remaining notes are on the crystal's structure and ground state.", "The magnetic order is undecided, since the lowest states are too close to rank with confidence. DFT often gives a metal weak moments that the real one lacks, so this one's may not be real."]}, "run_times": {"this_property": ["r²SCAN+rVV10 single point with band energies, 3 runs (6 atoms, 486 k-points, spin-polarised): from 22 s (bands at 56 k-points) to 25 s (bands at 110 k-points) on 16 vCPUs (AMD EPYC), summing to 71 s.", "BoltzTraP2, band interpolation and Boltzmann transport, 2 runs (6 atoms, 11 bands): 6 s (56 irreducible k-points) and 6 s (110 irreducible k-points) on 4 vCPUs (AMD EPYC).", "Together these used 20 vCPU-minutes."]}}